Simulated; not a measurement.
{"formula": "K2ZnBr4", "space_group": "P2_1", "property": "second-order optical susceptibility", "method": {"name": "r²SCAN perturbation theory to third order, for the electrons at low frequency with the ions held, on the structure from r²SCAN+rVV10", "program": "The DFT code, with our own scripts for the figures over directions", "known_error": "In our tests on 17 crystals with gaps over 1.5 eV in r²SCAN, a main entry was typically 15% from the one measured with infrared light and at worst 3 times it, in NaNO₂, and small entries were far rougher."}, "notes": ["The response has local fields but no excitons, and keeps r²SCAN's own gap, which is about 4.4 eV on its k-mesh, though a mesh can miss the band edges.", "d is half of χ⁽²⁾, in Voigt's notation with x along a, y along b and z normal to both. Symmetry, and Kleinman's at low frequency, gives the entries that aren't listed, and all change sign in the inverted crystal.", "A powder's d is Kurtz and Perry's root mean square over orientations, which ignores phase matching. The largest d is a size, without its sign.", "Miller's ratio is the powder's d over the cube of the mean linear susceptibility.", "The remaining notes are on the crystal's structure and ground state.", "The gap of a halide in r²SCAN+rVV10 is typically 25 to 35% too narrow, by our tests."], "structure": {"cell": {"a": 7.167, "b": 7.399, "c": 8.934, "beta": 108.71}, "sites": [["K", "2a", 0.2124, 0, 0.05], ["K", "2a", 0.2704, -0.0021, 0.571], ["Zn", "2a", 0.2189, 0.5308, 0.7961], ["Br", "2a", 0.0181, 0.2634, 0.7427], ["Br", "2a", 0.0241, 0.2702, 0.2703], ["Br", "2a", 0.4006, 0.5582, 0.073], ["Br", "2a", 0.419, 0.5506, 0.6272]], "relaxed_in": "r²SCAN+rVV10", "starting_structure": "a measured one from the Crystallography Open Database"}, "values": {"powder_d_pm_per_V": 0.42, "largest_d_with_pump_and_harmonic_polarised_alike_pm_per_V": 0.97, "light_polarised_for_that_d": "along b", "d_pm_per_V": {"d22": -0.97, "d23": 0.32, "d16": 0.24, "d14": -0.01}, "refractive_indices_for_light_polarised": {"at θ = 28° from z and φ = 180° from x": 1.671, "at θ = 62° from z and φ = 0° from x": 1.673, "along b": 1.679}, "miller_ratio_pm_per_V": 0.072}, "ground_state": {"method": "r²SCAN+rVV10", "program": "dft", "energy_above_hull_meV_per_atom": 0, "magnetic_order": "none"}, "run_times": {"this_property": ["r²SCAN DFPT Raman tensors and χ⁽²⁾ with their ground state (14 atoms, 18 k-points, 48-point k-mesh for the density and further k-points of its own for the field's response): 1.9 min on 16 vCPUs (AMD EPYC)."]}}